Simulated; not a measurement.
{"formula": "In2Se3", "space_group": "Cc", "property": "point defect", "of": {"defect": "interstitial Se"}, "method": {"name": "r²SCAN+rVV10 supercell at one k-point, searched from several starting structures in PBEsol, corrected for its size, and set against HSE06's band edges", "program": "VASP 6.6.1, with our DFT code for the band edges and the permittivity, and pydefect 0.10.1 for the correction"}, "notes": ["Charges from +2 to −2 were calculated, in a supercell of 50 atoms whose images lie 11.6 Å apart. There, at one mean-value k-point, away from Γ, VASP relaxed 19 defect structures with PBEsol, and then, with r²SCAN+rVV10, the best at each charge that the defect held. A relaxation stops, often at its first step in the second functional, once it is predicted to gain under 4 meV more in the first or 8 meV in the second, and that gain is counted. One that runs out of steps may have up to 50 meV left. The size correction (after Kumagai and Oba) uses a static permittivity of 9.7 to 13.5 by axis.", "Each charge's spin was chosen at a k-point that splits degenerate levels, and in PBEsol unless another came close there, so a higher one may be the true one. Only its likeliest places were calculated, so a lower one may have been missed. Only the nearest neighbours are listed, so longer bonds may be left out."], "caution": "Some of these results are doubtful; see the notes after them.", "structure": {"cell": {"a": 7.093, "b": 12.275, "c": 7.077, "beta": 109.23}, "sites": [["In", "4a", 0, 0.0847, 0], ["In", "4a", 0.0281, 0.2558, 0.5036], ["Se", "4a", 0.1249, 0.4243, 0.3517], ["Se", "4a", 0.138, 0.2669, 0.8956], ["Se", "4a", 0.1781, 0.0801, 0.3912]], "relaxed_in": "r²SCAN+rVV10", "starting_structure": "a calculated one from the Alexandria database"}, "values": {"stable_charges": null, "transition_levels": null, "formation_energy_with_fermi_level_at_valence_band_top_eV": null, "formation_energy_with_fermi_level_in_mid_gap_eV": null}, "ground_state": {"method": "r²SCAN+rVV10", "program": "our DFT code", "energy_above_hull_meV_per_atom": 9, "magnetic_order": "none"}, "notes_on_the_results": {"notes": ["The band edges are HSE06's, by our DFT code, 1.5 eV apart. Aligned by the mean electrostatic potential, HSE06's valence-band top lies 0.29 eV below r²SCAN+rVV10's, and its conduction-band bottom 0.19 eV above r²SCAN+rVV10's, whose gap is 1.00 eV with the supercell's settings. Unless it is said below, a deep level stays put while those edges move, so its depth changes by that edge's shift.", "The defect's levels aren't settled, since at a charge of −2 the whole cell rearranged. Started from the same rearrangement, the perfect supercell gains nothing that matters in PBEsol, so the rearrangement is the defect's own, and reaches too far for this cell.", "The study goes on without counting those runs of the defect, so none of the numbers below is settled. As the Fermi level rises through the gap, the defect's charge goes from +2 to 0. (+2/0) lies 0.35 eV above the valence-band top and 1.13 eV below the conduction-band bottom. It takes more than one electron at once (negative U), and there the charge +1 lies 0.12 eV higher.", "At a charge of 0, it has 2 Se at 2.65 to 2.71 Å and 2 In at 2.76 to 2.85 Å, and 2 Se atoms have moved 0.7 to 0.9 Å away from it. At a charge of +2, it has 3 Se at 2.41 to 2.77 Å, and 2 Se atoms have moved 0.8 to 0.9 Å off their sites.", "Formation energy, not settled: 1.06 eV with the Fermi level in mid-gap (0.35 eV at the valence-band top and 1.06 eV at the conduction-band bottom), under the conditions of growth that favour the defect most, with a chemical potential, counted from the element at 0 K, of 0.00 eV for Se, in equilibrium with elemental Se. Under the conditions that favour it least, it costs 0.71 eV more.", "At a charge of +2 the defect can capture an electron from the conduction-band bottom, which frees 1.01 eV. Its luminescence isn't settled, since its levels aren't, so these numbers are only for information. The atoms then rearrange, by 26.1 amu^½ Å in mass-weighted distance, and give 1.06 eV to phonons, which is more than that, so it gives off no light. Of that relaxation, 0.09 eV is the correction for the cell's size, mostly for the ions' polarisation beyond it. The motion and its forces are only those within the cell. An atom moves by 1.5 Å or more, so that distance is too long if a like site lies nearer. By the forces that set off that motion, the phonons' mean energy is 11 meV, and so the Huang–Rhys factor is 94. The two states' parabolas cross 0.00 eV up, which is the classical barrier to capture without light. Any error in HSE06's gap passes into these energies. This capture is at the level (+2/+1), 0.48 eV above the valence-band top and 1.01 eV below the conduction-band bottom. That isn't among the levels above, since the state at a charge of +1 misses being stable by 0.12 eV where it comes nearest. In that state, with one unpaired electron and 60% of the atoms' spin on two Se, it has 2 Se at 2.56 to 2.72 Å and 2 In at 2.87 to 2.92 Å, and one Se atom has moved 0.8 Å away from it.", "At a charge of −2 at least one starting structure didn't settle, or rearranged the whole cell, and is left out.", "These further numbers aren't settled. Another state at a charge of −2 isn't counted, since the whole cell rearranged. If it is counted, then by r²SCAN+rVV10's own states, at +2, +1, 0, −1 and −2, the uncounted state at a charge of −2 misses being stable by 0.63 eV.", "The remaining notes are on the crystal's structure and ground state.", "The crystal lies 9 meV per atom above another structure of this formula, one built by analogy with a form of In₂S₃, in space group I4_1/amd.", "At its size, the gap in r²SCAN+rVV10 is typically 20 to 40% too narrow, by our tests, and can be under half the real one."], "on_the_method": {"known_error": "This sort of defect wasn't checked systematically, but donors' levels deeper than 0.1 eV were 0.4 eV from measured ones on average, and anion vacancies' 0.6 eV; formation energies were 0.5 eV off for Schottky and Frenkel pairs, nearly all in halides, and a like calculation of neutral oxygen vacancies was 0.8 eV off."}}, "run_times": {"this_property": ["Our DFT code, r²SCAN single point, 2 runs (10 atoms): 14 s (36 k-points) and 36 s (135 k-points) on 4 vCPUs (AMD EPYC).", "Our DFT code, r²SCAN single point with band energies, 2 runs (10 atoms, 36 k-points): 15 s (bands at 5 k-points) and 38 s (bands at 64 k-points) on 4 vCPUs (AMD EPYC).", "Our DFT code, HSE06 single point (10 atoms, 4×4×4 k-mesh): 2.8 min on 16 vCPUs (AMD EPYC).", "Our DFT code, r²SCAN single point with band energies (10 atoms, 4×4×4 k-mesh, bands at 4 k-points): 24 s on 4 vCPUs (AMD EPYC).", "Our DFT code, r²SCAN DFPT Γ-point phonons, permittivity and Born charges with their ground state (10 atoms, 100 k-points, further k-points of its own for the field's response): 2.2 min on 16 vCPUs (AMD EPYC).", "pydefect, finite-size charge corrections, 20 runs: 1 to 3 s each on 4 vCPUs (AMD EPYC), summing to 44 s.", "Its runs, timed or not, include those on the perfect crystal, and any on an element, but not those behind its hull of competing phases."]}}